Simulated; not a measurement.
{"formula": "Na2Cu4S3", "space_group": "C2/m", "property": "electric field gradients and quadrupole couplings", "method": {"name": "r²SCAN", "program": "dft", "known_error": "In our tests on 74 crystals, 83 quadrupole couplings of various elements lay typically 10% from the measured ones, and within 25% four times in five, though small ones can be far off."}, "notes": ["The gradients are for atoms at rest. Vzz is the tensor's principal value of largest size. A coupling is the size of eQVzz/h, for the isotope's tabulated quadrupole moment Q (Stone, IAEA, INDC(NDS)-0833, 2021). A site's number counts its element's sites in the structure's order.", "The remaining notes are on the crystal's structure and ground state.", "r²SCAN puts Cu's and Ag's filled d levels too high, so such a compound's gap is typically 0.6 to 1.1 eV too narrow, and can close."], "caution": "Some of these results are doubtful; see the notes after them.", "values": {"sites": {"Na1": {"Vzz_1e21_V_per_m2": -0.144, "asymmetry": 0.54, "isotope": "23Na", "quadrupole_coupling_size_MHz": 0.362, "highest_NQR_line_MHz": 0.19}, "Na2": {"Vzz_1e21_V_per_m2": -0.54, "asymmetry": 0.58, "isotope": "23Na", "quadrupole_coupling_size_MHz": 1.36, "highest_NQR_line_MHz": 0.718}, "Cu1": {"Vzz_1e21_V_per_m2": 6.92, "asymmetry": 0.37, "Vzz_axis": "at 81° to its shortest bond (to S)", "isotope": "63Cu", "quadrupole_coupling_size_MHz": 36.8, "highest_NQR_line_MHz": 18.8}, "Cu2": {"Vzz_1e21_V_per_m2": 7.57, "asymmetry": 0.64, "Vzz_axis": "at 80° to its shortest bond (to S)", "isotope": "63Cu", "quadrupole_coupling_size_MHz": 40.3, "highest_NQR_line_MHz": 21.4}, "Cu3": {"Vzz_1e21_V_per_m2": 4.34, "asymmetry": 0.47, "Vzz_axis": "at 78° to its shortest bond (to S)", "isotope": "63Cu", "quadrupole_coupling_size_MHz": 23.1, "highest_NQR_line_MHz": 12.0}, "Cu4": {"Vzz_1e21_V_per_m2": -3.5, "asymmetry": 0.95, "Vzz_axis": "towards a neighbouring S", "isotope": "63Cu", "quadrupole_coupling_size_MHz": 18.6, "highest_NQR_line_MHz": 10.6}, "S1": {"Vzz_1e21_V_per_m2": -7.13, "asymmetry": 0.65, "isotope": "33S", "quadrupole_coupling_size_MHz": 12.0, "highest_NQR_line_MHz": 6.39}, "S2": {"Vzz_1e21_V_per_m2": 5.62, "asymmetry": 0.84, "isotope": "33S", "quadrupole_coupling_size_MHz": 9.44, "highest_NQR_line_MHz": 5.25}, "S3": {"Vzz_1e21_V_per_m2": 5.16, "asymmetry": 0.56, "isotope": "33S", "quadrupole_coupling_size_MHz": 8.65, "highest_NQR_line_MHz": 4.55}}}, "structure": {"cell": {"a": 15.959, "b": 3.798, "c": 10.198, "beta": 107.92}, "sites": [["Na", "4i", 0.1688, 0, 0.3423], ["Na", "4i", 0.3122, 0, 0.1573], ["Cu", "4i", 0.0896, 0, 0.0079], ["Cu", "4i", 0.0863, 0, 0.5869], ["Cu", "4i", 0.475, 0, 0.8676], ["Cu", "4i", 0.4843, 0, 0.6178], ["S", "4i", 0.0282, 0, 0.7722], ["S", "4i", 0.3355, 0, 0.8859], ["S", "4i", 0.3509, 0, 0.4554]], "relaxed_in": "r²SCAN", "starting_structure": "a measured one from the Crystallography Open Database"}, "ground_state": {"method": "r²SCAN", "program": "dft", "energy_above_hull_meV_per_atom": 19, "magnetic_order": "none"}, "notes_on_the_results": {"notes": ["By Löwdin's projections, Cu1's d orbitals hold 9.81 electrons, and dxy + dx²−y² − (dxz + dyz)/2 − dz² is −0.01, with z along the axis of Vzz; Cu2's d orbitals hold 9.80 electrons, and dxy + dx²−y² − (dxz + dyz)/2 − dz² is −0.02, with z along the axis of Vzz; Cu3's d orbitals hold 9.81 electrons, and dxy + dx²−y² − (dxz + dyz)/2 − dz² is −0.01, with z along the axis of Vzz. These counts move charge from anions to cations, so they compare only between sites with like neighbours, and to about 0.03 electron. A positive imbalance makes Vzz more positive, but uneven p orbitals, which aren't counted, often outweigh it.", "Where the asymmetry is near 1, Vzz's sign and axis say little."]}, "run_times": {"this_property": ["r²SCAN single point with electric field gradients (18 atoms, 120 k-points): 12 s on 16 vCPUs (AMD EPYC).", "r²SCAN single point (18 atoms, 120 k-points): 15 s on 16 vCPUs (AMD EPYC).", "Together these used 7.2 vCPU-minutes."]}}